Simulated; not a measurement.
{"formula": "BiRhSe", "space_group": "P2_13", "property": "orbital make-up of the electronic states", "method": {"name": "r²SCAN, with Löwdin's projections of the states", "program": "our DFT code", "known_error": "In our tests on 61 crystals, our DFT code and VASP agreed within 0.05 eV on a centre and 1 point on a share nine times in ten, but another choice of orbitals often changes a share by 10 to 60% of itself, and typically moves a centre by 0.1 eV, or by 0.3 for an early metal's d and 0.7 for a metal's p."}, "notes": ["Our DFT code projects the states on free atoms' orbitals, made orthogonal by Löwdin's method, and our own script averages over energy, so counts and shares are approximate.", "A shell's centre is the mean energy of the middle 80% of its filled states, over all its element's atoms, and its marks are the means around their 10% and 90% points. Its count includes its share of the bonds, so a formally empty shell has one too.", "Energies are from the valence-band top, and states are counted down to −12 eV, or −17 for Bi 6s, Bi 6p and Se 4p. A shell may have gaps between its marks, so its centre is a mean and needn't be a level. Weight in a distant band can pull a mark far out, and the centre too.", "The shares of the highest filled and the lowest empty state are means over any states that are degenerate with them. Those within 0.3 eV can differ, since a flatter band nearby can outweigh that state.", "The rest of the states lies in shells that aren't named, such as most elements' outer s, or in no orbital, as between the atoms. Most metals' empty p shells aren't projected on, so their neighbours' counts and shares take in part of that weight.", "These states are calculated without spin–orbit coupling, which would split Bi 6p and Se 4p, and could mix or swap the make-up of the band edges.", "The remaining notes are on the crystal's structure and ground state.", "The ground state's two gaps alone don't show whether spin–orbit coupling has inverted the bands.", "Without spin–orbit coupling, the gap in r²SCAN of a compound of Pb, Bi or Po can be far wider than the real one, as it is in PbTe and Bi₂Te₃.", "With spin–orbit coupling a gap in r²SCAN is usually too narrow, unless the bands are inverted, so it needn't be nearer the real one than the gap without."], "values": {"filled_shells": {"Bi 6s": {"electrons_per_atom": 1.8, "centre_eV": -10.84, "lower_mark_eV": -12.2, "upper_mark_eV": -7.3}, "Bi 6p": {"electrons_per_atom": 2.9, "centre_eV": -3.02, "lower_mark_eV": -6.8, "upper_mark_eV": -0.7}, "Rh 4d": {"electrons_per_atom": 8.3, "centre_eV": -2.31, "lower_mark_eV": -4.6, "upper_mark_eV": -1.0}, "Se 4p": {"electrons_per_atom": 4.4, "centre_eV": -3.67, "lower_mark_eV": -5.7, "upper_mark_eV": -0.9}}, "shares_within_0.3_eV_of_the_valence_band_top_percent": {"Se 4p": 35, "Bi 6p": 33, "Rh 4d": 25, "Bi 6s": 1, "the rest": 6}, "shares_within_0.3_eV_of_the_conduction_band_bottom_percent": {"Rh 4d": 54, "Se 4p": 17, "Bi 6p": 14, "Bi 6s": 7, "the rest": 8}, "shares_of_the_highest_filled_state_percent": {"Se 4p": 39, "Bi 6p": 35, "Rh 4d": 20, "the rest": 5}, "shares_of_the_lowest_empty_state_percent": {"Rh 4d": 61, "Bi 6p": 14, "Bi 6s": 8, "Se 4p": 4, "the rest": 13}}, "structure": {"cell": {"a": 6.34}, "sites": [["Bi", "4a", 0.371, 0.371, 0.371], ["Rh", "4a", 0.0125, 0.0125, 0.0125], ["Se", "4a", 0.622, 0.622, 0.622]], "relaxed_in": "r²SCAN", "starting_structure": "a calculated one from the Materials Project"}, "ground_state": {"method": "r²SCAN", "program": "our DFT code", "energy_above_hull_meV_per_atom": 0, "magnetic_order": "none"}, "run_times": {"this_property": ["Our DFT code, r²SCAN single point with density of states (12 atoms, 5×5×5 k-mesh, 9×9×9 k-mesh for the density of states): 23 s on 16 vCPUs (AMD EPYC)."]}}